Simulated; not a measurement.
{"formula": "Cu2HgSnS4", "space_group": "I-42m", "property": "vacancy", "of": {"defect": "Hg vacancy", "charge": 0}, "method": {"name": "r²SCAN supercell, relaxed in a fixed cell", "program": "dft", "known_error": "In 25 pure metals the vacancy's energy was 0.3 eV from the measured one on average and up to 1.1 eV off; no alloy or metallic compound was checked, and of magnetic compounds only two oxides, whose O vacancies were 0.3 and 0.9 eV too high."}, "notes": ["It is in a supercell of 48 atoms that repeats every 10.4 Å.", "The values leave out spin–orbit coupling.", "The remaining notes are on the crystal's structure and ground state.", "r²SCAN puts Cu's and Ag's filled d levels too high, so such a compound's gap is typically 0.6 to 1.1 eV too narrow, and can close."], "caution": "Some of these results are doubtful; see the notes after them.", "values": {"formation_energy_with_its_atom_put_in_its_element_eV": 0.97, "the_same_with_no_atom_moved_eV": 1.31, "element_as": "solid Hg (space group R-3m)", "change_of_net_moment_muB": 0.0}, "structure": {"cell": {"a": 5.587, "c": 10.934}, "sites": [["Cu", "4d", 0, 0.5, 0.25], ["Hg", "2a", 0, 0, 0], ["Sn", "2b", 0, 0, 0.5], ["S", "8i", 0.2399, 0.2399, 0.3588]], "relaxed_in": "r²SCAN", "starting_structure": "a calculated one from the Materials Project"}, "ground_state": {"method": "r²SCAN", "program": "dft", "energy_above_hull_meV_per_atom": 6, "magnetic_order": "none"}, "notes_on_the_results": {"notes": ["Relaxing moves the nearest atoms: 4 S by 0.17 Å inwards on average.", "The defect shifts the Fermi level of so small a cell, so the energy can lie 0.5 eV above a lone defect's.", "A learned potential (PET-OMat) gave DFT its first guess, and found no other low minimum by pushing the atoms around this vacancy.", "The crystal lies above a mixture that has elemental Hg, so Hg's chemical potential in it may be above the element's, which would raise the energy by as much."]}, "run_times": {"this_property": ["The learned potential PET-OMat, relaxations of a supercell with a vacancy (47 atoms, 1 defect position): 28 s on 16 vCPUs (AMD EPYC).", "r²SCAN relaxation in a fixed cell, 2 runs (3×3×3 k-mesh, 5 steps): 68 s (48 atoms) and 72 s (47 atoms) on 16 vCPUs (AMD EPYC).", "r²SCAN single point, 5 runs: from 28 s (8 atoms, 1,050 k-points) to 4.8 min (47 atoms, 175 k-points) on 16 vCPUs, summing to 9.4 min.", "r²SCAN single point (8 atoms, 162 k-points): 21 s on 4 vCPUs (AMD EPYC).", "Together these used 3.3 vCPU-hours.", "Its runs, timed or not, include those on the perfect crystal, but not any shared ones behind its element's energy."]}}